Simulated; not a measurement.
{"formula": "NaAlI4", "space_group": "Pnma", "property": "spin–orbit splittings at the band edges", "method": {"name": "r²SCAN with spin–orbit coupling", "program": "dft", "known_error": "In our tests on 11 semiconductors with no atom heavier than tellurium, r²SCAN's split-off energies were typically 5% under the measured ones (in Carrier and Wei, arXiv:cond-mat/0403409), while its gaps are usually too narrow, and its spin splittings have had only one test against measurement (Sakano et al., arXiv:1205.3005)."}, "notes": ["The bands, and so the gap, were made self-consistent with spin–orbit coupling, with no atom moved.", "The crystal has an inversion, which with time reversal keeps every level twofold, so no band's spins are split.", "Coordinates of k are in the reciprocal axes of the conventional cell.", "The remaining notes are on the crystal's structure and ground state.", "The gap of a halide in r²SCAN+rVV10 is typically 25 to 35% too narrow, by our tests.", "With spin–orbit coupling a gap in r²SCAN+rVV10 is usually too narrow, so it needn't be nearer the real one than the gap without."], "caution": "The crystal's structure or ground state is in some doubt; see the notes after the results.", "values": {"r²SCAN_gap_without_the_coupling_eV": 3.99, "r²SCAN_gap_with_the_coupling_eV": 3.83, "valence_top_at": "Γ", "conduction_bottom_at": "near k = (0.33, 0, 0.25)", "valence_spin_splitting_meV": 0, "valence_spin_splitting_coefficient_α_eV_Å": 0, "conduction_spin_splitting_meV": 0, "conduction_spin_splitting_coefficient_α_eV_Å": 0}, "structure": {"cell": {"a": 14.714, "b": 8.063, "c": 8.014}, "sites": [["Na", "4c", 0.1523, 0.25, 0.0532], ["Al", "4c", 0.3986, 0.25, 0.3026], ["I", "4c", 0.0367, 0.25, 0.3855], ["I", "4c", 0.4483, 0.25, 0.6075], ["I", "8d", 0.2023, 0.4987, 0.7399]], "relaxed_in": "r²SCAN+rVV10", "starting_structure": "a measured one from the Crystallography Open Database"}, "ground_state": {"method": "r²SCAN+rVV10", "program": "dft", "energy_above_hull_meV_per_atom": 0, "magnetic_order": "none"}, "notes_on_the_results": {"notes": ["Without the coupling, neither edge is a threefold level that lies clear of the other bands, so no split-off energy is given.", "The remaining notes are on the crystal's structure and ground state.", "The ground state's band edges weren't searched for again with spin–orbit coupling, so its gap with that may be too wide."]}, "run_times": {"this_property": ["r²SCAN single point (24 atoms, 18 k-points): 25 s on 4 vCPUs (AMD EPYC).", "r²SCAN single point (24 atoms, 48 k-points): 16 s on 16 vCPUs (AMD EPYC).", "r²SCAN single point with band energies, 2 runs (24 atoms, 18 k-points): 38 s (bands at 45 k-points) and 51 s (bands at 75 k-points) on 16 vCPUs (AMD EPYC).", "r²SCAN+SOC single point with band energies (24 atoms, 18 k-points, with a search for the band edges over many further k-points): 45 s on 16 vCPUs (AMD EPYC).", "Together these used 42 vCPU-minutes."]}}